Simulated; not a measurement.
{"formula": "SrLaCuS3", "space_group": "Pnma", "property": "orbital make-up of the electronic states", "method": {"name": "r²SCAN, with Löwdin's projections of the states", "program": "our DFT code", "known_error": "In our tests on 61 crystals, our DFT code and VASP agreed within 0.05 eV on a centre and 1 point on a share nine times in ten, but another choice of orbitals often changes a share by 10 to 60% of itself, and typically moves a centre by 0.1 eV, or by 0.3 for an early metal's d and 0.7 for a metal's p."}, "notes": ["Our DFT code projects the states on free atoms' orbitals, made orthogonal by Löwdin's method, and our own script averages over energy, so counts and shares are approximate.", "A shell's centre is the mean energy of the middle 80% of its filled states, over all its element's atoms, and its marks are the means around their 10% and 90% points. Its count includes its share of the bonds, so a formally empty shell has one too.", "Energies are from the valence-band top, and states are counted down to −12 eV, or −17 for La 5d and S 3p. A shell may have gaps between its marks, so its centre is a mean and needn't be a level. Weight in a distant band can pull a mark far out, and the centre too.", "The shares of the highest filled and the lowest empty state are means over any states that are degenerate with them. Those within 0.3 eV can differ, since a flatter band nearby can outweigh that state.", "The rest of the states lies in shells that aren't named, such as most elements' outer s, or in no orbital, as between the atoms. Most metals' empty p shells aren't projected on, so their neighbours' counts and shares take in part of that weight.", "The empty d shell of Sr is projected on for the shares, and not for the counts.", "The d shells of Sr and La are wide enough to take in part of the neighbours' states, so their weight in the filled states can be too high.", "The f shell of La is empty in the free atom, so its count is mixed in from other states, and its weight in the filled states depends much on the projection.", "r²SCAN puts the empty f levels of La too low, so their share of the lowest empty states can be too high.", "The remaining notes are on the crystal's structure and ground state.", "r²SCAN puts Cu's and Ag's filled d levels too high, so such a compound's gap is typically 0.6 to 1.1 eV too narrow, and can close."], "caution": "The crystal's structure or ground state is in some doubt; see the notes after the results.", "values": {"filled_shells": {"La 5d": {"electrons_per_atom": 1.8, "centre_eV": null, "lower_mark_eV": null, "upper_mark_eV": -1.3}, "La 4f": {"electrons_per_atom": 0.2, "centre_eV": -1.8, "lower_mark_eV": -3.7, "upper_mark_eV": -0.5}, "Cu 3d": {"electrons_per_atom": 9.7, "centre_eV": -1.91, "lower_mark_eV": -3.6, "upper_mark_eV": -0.6}, "S 3p": {"electrons_per_atom": 5.0, "centre_eV": -2.93, "lower_mark_eV": -4.5, "upper_mark_eV": -0.8}}, "shares_within_0.3_eV_of_the_valence_band_top_percent": {"S 3p": 49, "Cu 3d": 40, "Sr 4d": 4, "La 5d": 2, "La 4f": 2, "the rest": 3}, "shares_within_0.3_eV_of_the_conduction_band_bottom_percent": {"La 5d": 50, "Sr 4d": 25, "S 3p": 9, "La 4f": 5, "Cu 3d": 4, "the rest": 7}, "shares_of_the_highest_filled_state_percent": {"S 3p": 56, "Cu 3d": 36, "Sr 4d": 3, "La 4f": 2, "La 5d": 1, "the rest": 2}, "shares_of_the_lowest_empty_state_percent": {"La 5d": 47, "Sr 4d": 30, "S 3p": 9, "Cu 3d": 7, "La 4f": 2, "the rest": 6}}, "structure": {"cell": {"a": 11.231, "b": 4.118, "c": 11.628}, "sites": [["Sr", "4c", 0.1804, 0.25, 0.0088], ["La", "4c", 0.0114, 0.25, 0.6826], ["Cu", "4c", 0.2549, 0.25, 0.2893], ["S", "4c", 0.1173, 0.25, 0.4415], ["S", "4c", 0.2768, 0.25, 0.6967], ["S", "4c", 0.4476, 0.25, 0.3592]], "relaxed_in": "r²SCAN", "starting_structure": "a calculated one from the Materials Project"}, "ground_state": {"method": "r²SCAN", "program": "our DFT code", "energy_above_hull_meV_per_atom": 0, "magnetic_order": "none"}, "notes_on_the_results": {"notes": ["Part of La 5d lies far down, among the s bands, which pull its lower mark down to −12.4 eV, and can pull its centre too, which comes out at −4.09 eV, so neither is given as a value.", "The remaining notes are on the crystal's structure and ground state.", "Learned potentials relaxed some other structures of this formula and put them higher, and DFT didn't calculate them, so one may still be lower."]}, "run_times": {"this_property": ["Our DFT code, r²SCAN single point with density of states, 2 runs (24 atoms, 54 k-points, 350-point k-mesh for the density of states): 41 to 56 s each on 16 vCPUs (AMD EPYC).", "Of these, the runs added for the analysis of the shells (methods run: r²SCAN) used 11 vCPU-minutes.", "Of these, the runs added for the analysis of the band edges (methods run: r²SCAN) used 15 vCPU-minutes.", "A calculation may also rest on runs that weren't added for it."]}}